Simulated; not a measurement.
{"formula": "BaZn2(BO3)2", "space_group": "P-1", "property": "refractive index and optical absorption", "method": {"name": "r²SCAN by independent particles, moved to HSE06's gap, without excitons, local fields, phonons or spin–orbit coupling", "program": "dft", "known_error": "In our tests on 54 crystals with direct gaps over 1.2 eV, it missed the refractive index measured below the gap by 3% on average, while Abbe numbers were about a quarter too high, and absorption near the edge was often only half the measured."}, "notes": ["The remaining notes are on the crystal's structure and ground state.", "The gap in r²SCAN is typically 20 to 30% too narrow, by our tests."], "caution": "The crystal's structure or ground state is in some doubt; see the notes after the results.", "values": {"refractive_index_at_long_wavelengths": 1.68, "electronic_permittivity": 2.81, "refractive_index_at_589_nm": 1.7, "refractive_index_at_589_nm_by_polarisation": {"at 44° from c": 1.65, "at 32° from b": 1.7, "at 57° from c": 1.73}, "birefringence_at_long_wavelengths": 0.076, "birefringence_at_589_nm": 0.08, "abbe_number": 56, "onset_of_direct_absorption_at_1_per_μm_eV": 5.56, "onset_above_band_gap_eV": 0.56, "onset_of_direct_absorption_at_10_per_μm_eV": 6.82, "direct_absorption_at_589_nm_per_μm": 0, "efficiency_of_an_ideal_solar_cell_0.5_μm_thick_by_direct_absorption_percent": 0.0}, "structure": {"cell": {"a": 4.964, "b": 5.14, "c": 6.901, "alpha": 86.95, "beta": 72.48, "gamma": 62.17}, "sites": [["Ba", "1a", 0, 0, 0], ["Zn", "2i", 0.439, 0.3073, 0.6414], ["B", "2i", 0.2578, 0.3154, 0.279], ["O", "2i", 0.0186, 0.5497, 0.2283], ["O", "2i", 0.3105, 0.032, 0.2489], ["O", "2i", 0.4819, 0.3506, 0.3439]], "relaxed_in": "r²SCAN", "starting_structure": "a calculated one from the Alexandria database"}, "ground_state": {"method": "r²SCAN", "program": "dft", "energy_above_hull_meV_per_atom": 38, "magnetic_order": "none"}, "notes_on_the_results": {"notes": ["Every transition is moved up by 1.27 eV, which makes the least direct gap 5.52 eV, as in HSE06. The band gap in HSE06 is 5.00 eV, and without phonons nothing is absorbed between the two.", "The transition across r²SCAN's least direct gap, at Γ, is weak: its Kane energy 2|p|²/m is 0.99 eV, as a mean over polarisations. The first transition at that point whose mean Kane energy is 1 eV or more lies 1.81 eV higher.", "Some polarisation reaches 1 per μm at 5.52 eV, and at 6.38 eV all of them do, a spread of 0.86 eV. The first polarisation lies at 13° from b and the last at 37° from c, 85° apart.", "Up to 13 eV, the mean ε₂, smoothed by 0.1 eV, has a peak of 2.8 at 10.5 eV.", "The onsets share the error of HSE06's gap. In our tests on crystals other than halides to which it gave 4 to 6 eV, HSE06 missed 14 measured band gaps by 0.4 eV on average, nearly always too narrow, and 28 edges of absorption by as much, either way.", "The remaining notes are on the crystal's structure and ground state.", "Another structure of this formula, a measured one (COD 1511004) in space group P2_12_12_1, lies 33 meV per atom below the crystal."]}, "run_times": {"this_property": ["HSE06 single point with band energies (11 atoms, 48 k-points, bands at 5 k-points): 15 s on 16 vCPUs (AMD EPYC).", "r²SCAN single point with independent-particle optics (11 atoms, 120 k-points, 76 bands, k·p interpolation between the k-points): 40 s on 4 vCPUs (AMD EPYC).", "r²SCAN single point with independent-particle optics (11 atoms, 120 k-points, 1 k-point for the optics, 25 empty bands): 19 s on 4 vCPUs (AMD EPYC).", "Together these used 7.9 vCPU-minutes."]}}